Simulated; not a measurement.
{"formula": "CePd2GeSi", "space_group": "I4mm", "property": "electric field gradients and quadrupole couplings", "method": {"name": "r²SCAN", "program": "our DFT code", "known_error": "In our tests on 74 crystals, none a known magnet or with a U, 83 quadrupole couplings lay typically 10% from the measured ones, but small ones can be far off, and in four salts with nearly degenerate d orbitals Fe's Mössbauer splittings were mostly 1.6 to 3 times too large."}, "notes": ["The gradients are for atoms at rest. Vzz is the tensor's principal value of largest size. A coupling is the size of eQVzz/h, for the isotope's tabulated quadrupole moment Q (Stone, IAEA, INDC(NDS)-0833, 2021).", "Spin–orbit coupling is left out, which can move the gradients at and beside Ce. In our tests it moved some heavy elements' by next to nothing, and Bi's in Bi₂Se₃ by over half.", "The gradient at Pd is what is left of large parts that cancel. In our repeats of gradients over 0.3 × 10²¹ V/m² that passed our other checks, our DFT code's and VASP's sizes differed by over a quarter at 3 of 36 sites of Pd and 12 of 55 of Pt.", "The gradients are those of the magnetic state, whose order, uneven filling of the orbitals or slight distortion can give a site a gradient or an asymmetry that the structure's symmetry forbids. Where it makes a site's atoms differ, the largest is given. An NQR line leaves out the hyperfine field of that order, which would split it.", "The remaining notes are on the crystal's structure and ground state.", "r²SCAN leaves the 4f electron of trivalent Ce at the Fermi level, which can make an insulator a metal. A partly filled 4f shell has several states in r²SCAN, and a calculation can end in one that is up to 0.1 eV per atom above the lowest.", "r²SCAN can give a metal moments that are too large, or that the real one lacks, and can choose the wrong order."], "caution": "Some of these results are doubtful; see the notes after them.", "values": {"sites": {"Ce": {"Vzz_1e21_V_per_m2": null}, "Pd": {"Vzz_1e21_V_per_m2": 1.66, "asymmetry": 0.15, "isotope": "105Pd", "quadrupole_coupling_size_MHz": 26.5, "highest_NQR_line_MHz": 7.9}, "Ge": {"Vzz_1e21_V_per_m2": 3.94, "asymmetry": 0.0, "Vzz_axis": "along c (towards a neighbouring Si)", "isotope": "73Ge", "quadrupole_coupling_size_MHz": 18.7, "highest_NQR_line_MHz": 3.11}, "Si": {"Vzz_1e21_V_per_m2": 1.99, "asymmetry": 0.0}}}, "structure": {"cell": {"a": 4.289, "c": 9.989}, "sites": [["Ce", "2a", 0, 0, 0], ["Pd", "4b", 0, 0.5, 0.2449], ["Ge", "2a", 0, 0, 0.3841], ["Si", "2a", 0, 0, 0.6258]], "relaxed_in": "r²SCAN", "starting_structure": "a calculated one from the Materials Project"}, "ground_state": {"method": "r²SCAN", "program": "our DFT code", "energy_above_hull_meV_per_atom": 0, "magnetic_order": "antiferromagnetic"}, "notes_on_the_results": {"notes": ["In 10²¹ V/m², Vzz comes out as −0.42 (asymmetry 0.17) at Ce. That isn't given as a value, since the f shell may be partly filled, and this calculation can't be relied on for which of its orbitals are filled.", "By Löwdin's projections, Ge's p orbital along the axis of Vzz holds 0.91 electrons, and the two across it 1.06 each on average. These counts move charge from anions to cations, so they compare only between sites with like neighbours, and to about 0.03 electron. In our tests an imbalance of under 0.2 electron followed the gradient poorly.", "At Pd and Si, a coarser mesh of k-points may change the gradient by up to a quarter, or by 0.04 × 10²¹ V/m² where it is small."]}, "run_times": {"this_property": ["Our DFT code, r²SCAN single point with electric field gradients, 2 runs (10 atoms, spin-polarised): 12 min (1,080 k-points) and 15 min (2,304 k-points) on 16 vCPUs (Intel Xeon).", "Our DFT code, r²SCAN single point (10 atoms, 512 k-points, spin-polarised): 4.0 min on 16 vCPUs (Intel Xeon).", "Together these used 8.3 vCPU-hours."]}}